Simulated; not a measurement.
{"film": "amorphous Ga–Zn oxide (Ga:Zn = 1:2)", "defect": "one added H", "method": "Plane-wave PAW DFT in VASP 6.6.1, with the potentials In_d, Ga_d_GW, Zn, O and H, at 450 eV, in a periodic amorphous cell of about 72 metal atoms, made self-consistent at the one k-point (¼, ¼, ¼). Each run begins with a rough one in PBEsol, which in a charged cell gives a BRMIX warning, as it starts from neutral atoms. Every run is a single point at a structure that r²SCAN relaxed in our DFT code, in a cell that a learned potential had quenched. A defect's structure is a minimum from a search about one site. It needn't be the lowest there, nor its charge the stable one. The cell has one defect for about 100 O, and a uniform background cancels any charge. Its O are matched to the perfect film's by the least movement, which also names any vacant site, and a distance from the defect is from the nearest of that site and its H. r²SCAN and LAK are meta-GGAs, and HSE06 is a screened hybrid. A shift is a core electron's binding energy, as XPS sees it, less its element's mean in the perfect cell. An initial-state shift has no hole, and is that of the depth of r²SCAN's 1s level, for the metals too. A shift with the hole comes from the cost in total energy of taking an electron from one atom's O 1s, In 3d, Ga 2p or Zn 2p shell and out of the cell, while the valence electrons relax, without spin, and the atoms and the other core electrons are held. That cost less the 1s level's depth is set against its mean over eight O, or two atoms of that metal, drawn at random from the perfect cell, and the difference is added to the initial-state shift. A defect's cell is aligned with the perfect one on the levels of the half of the atoms that lie furthest from the defect. The atoms described are any hydroxyl's O, the nearest metal to any H on metal and, where electrons are trapped, the nearby metal or pair of metals whose spheres gain most s electrons in r²SCAN. Beside an H, those must also match the metals that hold the electrons in our DFT code. If that leaves no O or no metal, the most changed one is added, which is that within 4 Å whose 1s level the defect moves most, up or down. In, Ga and Zn count as bonded to O within 2.65, 2.35 and 2.5 Å, and to H within 2.45, 2.2 and 2.25, and H to O within 1.3.", "film's_making": "The film is modelled by 7 cubic, periodic and stoichiometric cells of 156 atoms, with no surface and no hydrogen of their own. A learned potential cooled each from a melt, at 30 K/ps from 1,900 to 700 K, at no pressure. Most compositions were cooled more slowly, but those like this one then tend to crystallise. 1 more of this film's cells was dropped for beginning to crystallise. r²SCAN relaxed the cells to zero pressure, though a cube keeps a shear stress of about 1 GPa, and aged them: it put a vacancy (neutral, and +2) or a proton at each O, or a hydride beside each metal atom, relaxed, undid that and relaxed again, and kept any form that was over 0.04 eV lower with no O–O or metal–metal bond. A wider search can still find lower ones. A sputtered or ALD film isn't made so, and its structure may differ.", "known_errors": "An initial-state shift can have the wrong sign beside a defect: in our first 450 or so defects, r²SCAN's hole added 0.4 to 1.0 eV at a hydroxyl, and took 0.3 to 1.0 eV from a metal with trapped electrons, 0.2 ± 0.1 from a hydride's metal and 0.1 ± 0.2 from an O beside a vacancy. Beside a charged defect that was alone, with no free carriers, the shifts would be roughly 0.2 eV higher for each positive charge and lower for each negative one, which can be 100% of them, and that isn't added. The few drawn atoms leave the zero of the shifts with a hole unsure by about 0.04 eV, or 8% of a shift of 0.5 eV. In five defects' cells, a cutoff of 600 eV or four k-points moved r²SCAN's shifts by at most 0.01 eV, or 2% of their mean size. Between gases, such shifts were within about 5% of those of PySCF with all electrons, though each metal had only two or three gases. No larger cell was tried, and no second code has repeated a film.", "lab_check": "Against hydroxyls' measured O 1s shifts in eight crystalline hydroxides and oxyhydroxides, r²SCAN's were 14% (0.16 eV) off on average, mostly too small, which passes our bar of 25%. LAK's and HSE06's were 12% off. In amorphous InGaZnO₄, ZnGa₂O₄ and ZnAl₂O₄, seven separations of O 1s from a metal's line, less the same in that metal's own oxide, were 92% (0.23 eV) off in r²SCAN, which misses that bar, though the sources themselves scatter by 0.1 to 0.3 eV. The shifts of metal–metal bonds in GaSe and InSe had the right sign and were 33% too small, but are too few for a test. No shift at a vacancy or a hydride was checked.", "series": "XPS shifts: added H atoms in amorphous Ga–Zn oxide (Ga:Zn = 1:2)", "cell": {"name": "cell 3, site 124", "atoms_with_no_defect": "Ga24 Zn48 O84", "side_Å": 12.61, "film's_density_g/cm³": 5.14}, "charge": "+1", "hydrogen_is": "a hydroxyl", "atoms_within_4_Å_of_the_defect_or_described_below,_by_their_numbers_in_this_cell,_xyz_in_Å": "H 156: 0.00 0.00 0.00; O 125: 0.17 0.81 0.52; O 124: 0.07 -1.53 -1.04; Ga 11: 0.65 2.17 -0.71; Zn 34: -2.02 -1.55 -0.05; Zn 43: 1.98 -0.61 -1.48; O 76: -2.57 0.30 0.34; Zn 24: 0.72 -2.54 0.64; Zn 68: 0.89 0.13 2.57; Ga 20: -1.66 1.31 1.72; O 93: 2.10 1.36 -1.57; O 134: 1.63 -1.54 2.08; O 150: -1.21 -2.47 1.38; O 149: -0.96 2.48 -1.61; O 84: -1.04 0.16 3.02; Zn 52: -2.57 1.28 -1.41; O 101: -0.90 3.00 1.64; Ga 17: 0.03 -2.37 -2.73; O 97: -0.14 0.43 -3.79; O 145: 1.32 3.59 0.25; O 141: 1.58 1.86 2.97; O 129: 3.68 -1.14 -0.79; Zn 70: -1.91 -1.65 3.02; Ga 7: 0.89 3.25 2.06", "about_this_form": ["The film doesn't go back once this defect is undone, so its changes include a lasting rearrangement."], "atoms": [{"line": "O 1s of atom 125", "is": "a hydroxyl's O", "neighbours_(and_how_many_O_each_metal_has)": "Ga at 1.90 Å (4 O), Ga at 2.24 Å (5 O), Zn at 2.28 Å (4 O); H at 0.979 Å", "from_the_defect_Å": 0.98, "in_the_perfect_film": "Ga at 1.86 Å (4 O), Ga at 2.01 Å (5 O), Zn at 2.07 Å (4 O), Zn at 2.37 Å (4 O)", "moved_from_there_Å": 0.33, "initial-state_shift_in_r²SCAN_eV": 0.81, "of_which_the_change_from_the_perfect_film_eV": 0.93, "shift_with_the_hole_eV": {"r²SCAN": 1.36, "LAK": 1.5, "HSE06": 1.39}}, {"line": "Zn 2p of atom 68", "is": "the most changed metal within 4 Å", "neighbours": "O at 1.90, 1.90, 1.98 and 2.28 Å; nearest metal Ga at 2.92 Å", "from_the_defect_Å": 2.72, "in_the_perfect_film": "O at 1.91, 1.93, 2.00 and 2.37 Å; nearest metal Zn at 2.82 Å", "moved_from_there_Å": 0.51, "initial-state_shift_in_r²SCAN_eV": -0.16, "of_which_the_change_from_the_perfect_film_eV": -0.42, "shift_with_the_hole_eV": {"r²SCAN": -0.17, "LAK": -0.14, "HSE06": -0.17}}], "other_atoms_within_4_Å": {"columns": "the atom (and its neighbours), its distance from the defect in Å, its initial-state shift in r²SCAN, and the change in that from the perfect film, in eV", "rows": ["O 124 (GaZn3) 1.85 0.57 0.17", "Ga 11 (4 O) 2.38 0.46 0.22", "Zn 34 (4 O) 2.54 0.34 0.04", "Zn 43 (4 O) 2.55 0.62 -0.09", "O 76 (GaZn3) 2.61 0.35 0.13", "Zn 24 (5 O, was 4 O) 2.71 0.32 -0.11", "Ga 20 (5 O) 2.73 -0.07 0.02", "O 93 (GaZn3) 2.95 0.48 0.05", "O 134 (Zn4) 3.06 -0.28 -0.14", "O 150 (Zn4) 3.07 -0.32 -0.09", "O 149 (GaZn3) 3.11 0.72 -0.05", "O 84 (GaZn2, was GaZn3) 3.20 -0.50 -0.38", "Zn 52 (4 O) 3.20 0.26 -0.04", "O 101 (Ga3) 3.53 0.01 0.15", "Ga 17 (4 O) 3.62 0.59 0.08", "O 97 (Ga2Zn) 3.82 -0.11 -0.03", "O 145 (Ga2Zn) 3.83 0.26 0.11", "O 141 (GaZn2, was GaZn3) 3.84 -0.29 -0.43", "O 129 (GaZn2) 3.93 -0.08 -0.04", "Zn 70 (4 O, was 5 O) 3.94 0.03 -0.06", "Ga 7 (4 O) 3.94 -0.25 -0.06"]}, "initial-state_shifts_in_r²SCAN_of_the_cell's_83_O_other_than_a_hydroxyl's": {"mean_change_from_the_perfect_film_of_the_12_within_4_Å_eV": -0.04, "greatest_eV": {"here": 0.91, "at_the_same_sites_in_the_perfect_film": 0.91}, "number_over_+0.8_eV": {"here": 3, "at_the_same_sites_in_the_perfect_film": 3}}, "rough_addition_to_the_shifts_beside_the_defect_if_it_were_alone,_with_no_background_or_free_carriers,_as_a_point_charge_in_the_film's_calculated_static_permittivity_eV": 0.25, "mean_seconds_for_one_hole_on_16_vCPUs,_with_the_last_two_starting_from_r²SCAN's_orbitals": {"the start in PBEsol": 228, "r²SCAN": 262, "LAK": 244, "HSE06": 2099}, "run_times": ["r²SCAN ground state, with core levels and field gradients, in VASP, 2 runs (156 to 157 atoms): 485 to 633 s each on 16 vCPUs (AMD EPYC, Intel Xeon).", "single points with a core hole in r²SCAN, then LAK, then HSE06, in VASP, 2 runs (157 atoms): 2,612 to 3,058 s each on 16 vCPUs (Intel Xeon).", "LAK ground state, with core levels and field gradients, in VASP (157 atoms): 796 s on 16 vCPUs (AMD EPYC).", "HSE06 ground state, with core levels and field gradients, in VASP (157 atoms): 2,604 s on 16 vCPUs (AMD EPYC)."]}